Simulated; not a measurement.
{"material": "amorphous Fe₆₄B₂₈W₈", "nominal_atomic_percent": {"B": 28.0, "Fe": 64.0, "W": 8.0}, "how_its_cells_were_made": "The learned potential PET-OMat-S 1.0 cooled 4 melts of about 100 atoms (starting temperature 3300 to 3600 K) at 92 to 99 K/ps, with its pressure corrected to DFT's, to 45% of their starting temperature, and then to 300 K in a few ps. VASP, in r²SCAN at one k-point, with collinear spin from a ferromagnetic start, then relaxed each glass's atoms and volume at 0 K. So fast a quench leaves more disorder than a real glass has, and the composition may really crystallise or unmix.", "cell": "Number 4 of 4. One cell's values scatter about the glass's.", "atoms_in_the_cell": {"B": 28, "Fe": 64, "W": 8}, "structure": {"method": "A learned potential's quench, relaxed in r²SCAN by VASP.", "cubic_cell_side_angstrom": 10.12, "positions_angstrom": {"B": [[7.14, 2.88, 0.27], [6.76, 5.21, 8.26], [5.66, 1.31, 9.29], [0.99, 2.23, 0.89], [3.84, 5.72, 2.94], [0.13, 9.02, 2.04], [8.06, 8.19, 7.14], [9.81, 4.48, 7.7], [8.96, 9.44, 6.1], [3.13, 6.87, 4.16], [1.82, 6.93, 7.23], [3.65, 2.52, 6.8], [8.47, 0.02, 4.53], [6.47, 7.38, 4.36], [4.57, 4.68, 0.13], [5.28, 9.74, 6.78], [8.27, 5.26, 2.07], [8.41, 3.31, 4.87], [5.67, 2.65, 3.1], [4.97, 8.03, 9.42], [4.19, 1.87, 8.43], [4.78, 0.54, 0.56], [8.59, 0.18, 9.75], [2.33, 3.38, 0.56], [3.55, 4.55, 1.61], [9.98, 2.47, 2.23], [2.74, 5.65, 8.1], [5.24, 0.16, 4.99]], "Fe": [[4.81, 4.25, 6.61], [1.91, 3.04, 2.61], [2.31, 8.41, 5.69], [3.32, 3.66, 8.79], [5.76, 4.93, 2.48], [0.98, 6.69, 4.75], [7.62, 3.85, 6.86], [8.88, 6.36, 0.36], [4.58, 2.07, 4.93], [8.47, 7.51, 5.09], [0.12, 4.48, 1.13], [1.7, 4.33, 6.95], [6.7, 4.98, 0.39], [6.31, 3.68, 4.81], [4.82, 5.84, 8.63], [6.52, 6.36, 6.35], [5.06, 0.62, 2.65], [0.02, 9.04, 4.13], [6.88, 7.11, 9.34], [2.45, 4.85, 4.65], [6.9, 9.24, 5.73], [9.26, 8.36, 8.95], [3.46, 0.29, 6.39], [4.95, 7.91, 7.42], [8.48, 4.17, 9.21], [6.9, 1.33, 4.18], [0.74, 3.33, 9.15], [9.61, 0.45, 7.95], [9.15, 2.07, 0.34], [1.99, 8.23, 3.0], [0.61, 6.07, 8.66], [6.97, 0.82, 0.86], [2.75, 1.35, 0.19], [5.04, 5.85, 4.55], [7.74, 5.44, 4.14], [10.05, 4.32, 3.6], [9.71, 1.82, 4.2], [8.38, 8.69, 1.0], [2.4, 5.36, 0.04], [1.87, 5.83, 2.46], [4.55, 7.85, 2.85], [1.18, 0.69, 2.52], [5.82, 3.42, 8.78], [7.73, 1.86, 8.6], [8.16, 1.33, 6.21], [5.82, 8.85, 0.95], [0.05, 7.94, 6.76], [4.69, 8.3, 5.12], [6.9, 9.19, 3.23], [3.96, 3.64, 3.44], [0.8, 0.28, 5.89], [4.17, 9.94, 8.76], [8.84, 0.47, 2.45], [8.52, 6.22, 7.72], [0.52, 0.11, 0.22], [9.62, 6.84, 2.75], [3.5, 6.35, 6.27], [6.99, 6.98, 2.16], [9.94, 2.75, 6.59], [9.52, 5.2, 5.77], [3.27, 9.09, 0.88], [4.52, 6.64, 0.87], [3.04, 7.41, 9.05], [5.8, 1.61, 6.98]], "W": [[7.82, 3.14, 2.45], [3.08, 0.17, 3.89], [1.69, 9.1, 8.28], [1.07, 7.56, 0.65], [4.94, 2.72, 1.01], [2.03, 2.38, 5.15], [1.93, 1.59, 7.9], [6.84, 9.53, 8.5]]}}, "density": {"method": "The volume that VASP's r²SCAN gave after the learned potential's quench.", "known_error": "Against 31 measured amorphous metals it was 3% high on average, and its root-mean-square error in a change was 9%.", "g_per_cm3": 8.57}}